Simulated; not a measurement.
{"formula": "Sc2Mg2Fe", "space_group": "I4/mmm", "property": "magnetic moments under pressure", "method": {"name": "r²SCAN, from cells of slightly less and more volume with the shape and atoms relaxed, at 0 K", "program": "dft", "known_error": "In our tests of r²SCAN on three strongly magnetic metals, the net moment's fall with pressure was within 12% of the measured one in two of them, but three times too small in YFe₂, and in 29 crystals whose d ln m/d ln V was 1 or more, another meta-GGA found no magnetic order in half, and typically differed by a factor of two in the rest."}, "notes": ["The remaining notes are on the crystal's structure and ground state.", "r²SCAN puts the magnetic metals Cr, Fe and Co too low in energy beside many of their compounds, so one that has been made can seem unstable, most of all where that element is among its competing phases.", "r²SCAN can give a metal moments that are too large, or that the real one lacks, and can choose the wrong order."], "caution": "Some of these results are doubtful; see the notes after them.", "values": {"log_moment_slope_with_log_volume": 1.16, "hydrostatic_bulk_modulus_GPa": 52.0}, "structure": {"cell": {"a": 3.238, "c": 19.681}, "sites": [["Sc", "4e", 0, 0, 0.4215], ["Mg", "4e", 0, 0, 0.1963], ["Fe", "2a", 0, 0, 0]], "relaxed_in": "r²SCAN", "starting_structure": "a calculated one from the Alexandria database"}, "ground_state": {"method": "r²SCAN", "program": "dft", "energy_above_hull_meV_per_atom": 31, "magnetic_order": "antiferromagnetic"}, "notes_on_the_results": {"notes": ["With 2% less and more volume (steps of 0.02 in ln V), and the shape and atoms relaxed, in the same magnetic order, the pressure changes by +1.07 and −1.01 GPa, which is a bulk modulus of 52.0 GPa. Each 1% of volume changes a by 0.29% and c by 0.42%.", "The integral of the spin density's size, which is 0.72 μB per atom, changes by −2.47% when squeezed and by +2.17% when stretched, so d ln m/d ln V is 1.16.", "Its elastic constants didn't settle whether the structure is mechanically stable, and these results are for it with its symmetry kept."]}, "run_times": {"this_property": ["r²SCAN relaxation in a fixed cell, 7 runs (10 atoms, 484 k-points, spin-polarised): from 16 s (1 step) to 24 s (4 steps) on 16 vCPUs (AMD EPYC), summing to 2.3 min."]}}